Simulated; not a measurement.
{"formula": "SrMg2Ga2N4", "space_group": "Cm", "property": "refractive index and optical absorption", "method": {"name": "r²SCAN by independent particles, moved to HSE06's gap, without excitons, local fields, phonons or spin–orbit coupling", "program": "dft", "known_error": "In our tests on 54 crystals with direct gaps over 1.2 eV, it missed the refractive index measured below the gap by 3% on average, while Abbe numbers were about a quarter too high, and absorption near the edge was often only half the measured."}, "notes": ["The onsets share the error of HSE06's gap. In our tests on 150 semiconductors to which it gave 1 to 4 eV, HSE06 missed the measured gap by 0.3 eV on average, and was up to about 1 eV too narrow in ionic ones.", "The remaining notes are on the crystal's structure and ground state.", "The gap in r²SCAN is typically 20 to 30% too narrow, by our tests."], "structure": {"cell": {"a": 11.745, "b": 3.339, "c": 8.31, "beta": 134.86}, "sites": [["Sr", "2a", 0, 0, 0], ["Mg", "2a", 0.1823, 0, 0.5488], ["Mg", "2a", 0.6424, 0, 0.8178], ["Ga", "2a", 0.3727, 0, 0.1779], ["Ga", "2a", 0.8181, 0, 0.4563], ["N", "2a", 0.2605, 0, 0.8577], ["N", "2a", 0.4048, 0, 0.6373], ["N", "2a", 0.5976, 0, 0.3474], ["N", "2a", 0.785, 0, 0.1925]], "relaxed_in": "r²SCAN", "starting_structure": "a calculated one from the Materials Project"}, "values": {"refractive_index_at_long_wavelengths": 2.25, "electronic_permittivity": 5.07, "refractive_index_at_589_nm": 2.35, "refractive_index_at_589_nm_by_polarisation": {"along b": 2.34, "at 34° from c": 2.34, "at 11° from a": 2.38}, "birefringence_at_long_wavelengths": 0.032, "birefringence_at_589_nm": 0.038, "abbe_number": 15, "onset_of_direct_absorption_at_1_per_μm_eV": 3.03, "onset_above_band_gap_eV": 0.04, "onset_of_direct_absorption_at_10_per_μm_eV": 3.92, "direct_absorption_at_589_nm_per_μm": 0, "efficiency_of_an_ideal_solar_cell_0.5_μm_thick_by_direct_absorption_percent": 4.2}, "ground_state": {"method": "r²SCAN", "program": "dft", "energy_above_hull_meV_per_atom": 0, "magnetic_order": "none"}, "notes_on_the_results": {"notes": ["Every transition is moved up by 0.68 eV, which makes the least direct gap 2.99 eV, as in HSE06. That is also its band gap.", "The transition across r²SCAN's least direct gap, at Γ, is allowed: its Kane energy 2|p|²/m is 2.75 eV, as a mean over polarisations. Another strong transition lies only 0.05 eV higher, and isn't counted.", "The polarisations' onsets lie close together: their spread, from where one reaches 1 per μm to where all do, is 0.06 eV.", "Up to 10 eV, the mean ε₂, smoothed, has peaks of 6.2 at 5.5 eV and 5.5 at 8.6 eV.", "Sunlight (AM1.5G) offers 1.9 mA/cm² above the band gap of 2.99 eV, of which a film 500 nm thick on a mirror, with no reflection at its front, absorbs 1.7. With only the radiative loss of a perfect absorber with that gap, a film's efficiency would be 4.2%."]}, "run_times": {"this_property": ["HSE06 single point with band energies (9 atoms, 81 k-points, bands at 5 k-points): 18 s on 16 vCPUs (AMD EPYC).", "r²SCAN single point with independent-particle optics, 2 runs (9 atoms, 160 k-points): 11 s (1 k-point for the optics, 19 empty bands) and 3.0 min (32 empty bands) on 4 vCPUs (AMD EPYC).", "Together these used 18 vCPU-minutes."]}}